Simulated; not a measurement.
{"material": "amorphous Hf₄₀Zr₃₅Al₂₅ oxide", "nominal_atomic_percent": {"Al": 8.7, "Hf": 13.91, "O": 65.22, "Zr": 12.17}, "how_its_cells_were_made": "The learned potential PET-MAD-S 1.6 cooled 6 melts of about 100 atoms (starting temperature 3900 to 4500 K) at 86 to 99 K/ps, with its pressure corrected to DFT's, to 45% of their starting temperature, and then to 300 K in a few ps. VASP, in r²SCAN+rVV10 without spin, then relaxed each glass's atoms and volume at 0 K. Springs kept the hot anions from pairing. So fast a quench leaves more disorder than a real glass has, and the composition may really crystallise or unmix.", "cell": "Number 6 of 6. One cell's values scatter about the glass's.", "atoms_in_the_cell": {"Al": 8, "Hf": 14, "O": 64, "Zr": 12}, "structure": {"method": "A learned potential's quench, last relaxed in r²SCAN+rVV10 by our DFT code.", "cubic_cell_side_angstrom": 10.791, "positions_angstrom": {"Al": [[1.97, 0.24, 9.59], [5.73, 8.65, 0.4], [10.16, 10.48, 8.37], [8.35, 8.14, 7.81], [7.67, 6.41, 9.9], [3.14, 2.22, 4.91], [3.44, 0.61, 7.36], [4.39, 2.43, 9.63]], "Hf": [[0.26, 4.81, 9.76], [7.01, 5.99, 6.16], [5.66, 3.11, 6.38], [10.49, 10.4, 2.8], [0.59, 4.57, 6.16], [3.81, 5.27, 8.09], [2.82, 6.03, 0.87], [2.34, 9.46, 4.83], [6.76, 0.19, 8.7], [10.47, 7.69, 10.42], [6.92, 0.73, 2.83], [5.41, 8.8, 4.26], [10.79, 6.29, 2.75], [8.78, 2.78, 7.56]], "O": [[1.48, 8.15, 6.18], [4.01, 9.14, 5.87], [0.5, 6.7, 8.68], [7.48, 5.25, 4.3], [4.88, 3.55, 8.35], [9.9, 1.05, 7.09], [7.01, 7.41, 0.56], [0.14, 10.12, 4.95], [6.77, 5.04, 10.74], [8.72, 0.13, 9.35], [5.99, 7.67, 5.85], [8.77, 7.03, 6.42], [5.01, 10.69, 7.64], [6.72, 7.59, 3.23], [8.16, 1.5, 1.16], [5.89, 1.52, 9.94], [0.42, 9.28, 9.34], [8.71, 8.01, 9.53], [6.93, 6.77, 8.24], [0.23, 0.94, 1.33], [1.58, 3.01, 5.4], [2.64, 2.08, 3.14], [4.63, 3.19, 4.44], [4.54, 3.39, 0.28], [1.97, 7.82, 10.61], [9.78, 9.14, 7.24], [10.55, 4.0, 7.94], [5.75, 9.29, 9.59], [3.71, 8.86, 3.34], [9.8, 3.22, 5.64], [5.15, 5.12, 6.45], [4.79, 5.32, 2.18], [10.03, 9.05, 1.15], [7.19, 9.4, 7.44], [2.7, 10.54, 0.28], [7.52, 2.1, 4.24], [4.28, 7.75, 0.88], [0.12, 6.07, 4.9], [3.07, 1.53, 8.96], [5.7, 2.04, 1.98], [10.04, 8.14, 3.55], [6.49, 9.75, 1.58], [7.62, 3.94, 2.08], [8.52, 10.21, 3.18], [10.45, 1.61, 3.6], [0.56, 5.98, 0.69], [7.02, 1.73, 7.32], [3.81, 7.31, 8.27], [8.93, 6.51, 1.96], [2.57, 5.14, 9.79], [0.15, 3.21, 0.23], [0.38, 0.94, 9.29], [2.28, 5.15, 6.97], [4.0, 2.02, 6.47], [7.55, 4.13, 6.78], [8.47, 2.87, 9.59], [1.88, 7.09, 2.42], [1.6, 9.88, 2.93], [2.33, 0.58, 5.57], [10.48, 4.23, 2.96], [5.86, 10.65, 4.26], [2.33, 4.24, 1.78], [2.41, 10.1, 8.07], [9.32, 5.69, 10.02]], "Zr": [[8.6, 3.64, 3.88], [2.68, 8.98, 1.43], [0.89, 2.77, 2.16], [9.71, 1.52, 10.64], [0.24, 1.35, 5.48], [4.19, 3.35, 2.37], [10.31, 8.09, 5.57], [6.82, 3.01, 0.34], [8.2, 8.49, 2.1], [6.77, 5.78, 2.04], [1.86, 8.1, 8.32], [5.26, 8.66, 7.55]]}}, "density": {"method": "The volume that VASP's r²SCAN+rVV10 gave after the learned potential's quench.", "known_error": "It was 4% from the measured density (root mean square) in 45 oxide glasses and dense films.", "g_per_cm3": 6.39}, "thermal_conductivity": {"method": "Calculated by the harmonic theory of Allen and Feldman, in r²SCAN+rVV10 without spin, by our plane-wave PAW DFT code. That relaxed the cell's atoms again at its volume, to 0.003 eV/Å, and found its force constants by perturbation theory, at 500 eV and Γ. They were interpolated to 4×4×4 wavevectors, with the long-ranged forces of the Born charges. A mode's diffusivity sums its couplings to the others by the heat flux, and we gave that sum's delta function a Gaussian's standard deviation of 1.2 meV, which is four spacings of the lower half of the modes. The modes have Bose–Einstein statistics, and the structure is frozen at every temperature. Anharmonicity, the long free paths of sound waves, any electrons' heat and a film's interfaces are left out.", "known_error": "It usually reads low, and it failed its check on films. For about 55 bulk oxide glasses at room temperature, it gave a median 0.8 of the measured value, and 0.65 to 1.1 for eight in ten. About a quarter of those were measured as diffusivities, which we multiplied by our own heat capacities. For 19 oxide and nitride films the median was 0.8 too, but that range was 0.5 to 1.6, and it predicted the changes between one laboratory's films no better than assuming none. In–Zn and In–Ga–Zn oxides read 0.45 to 0.75, and no oxide of Hf or Zr could be checked. Other temperatures are nearly unchecked, and the cold values can be much lower still, as Si₃N₄'s was at 100 K.", "at_300_k_w_per_m_k": 0.843, "along_x_y_and_z_at_300_k_w_per_m_k": [0.877, 0.84, 0.812], "by_temperature_w_per_m_k": {"100 K": 0.393, "150 K": 0.559, "200 K": 0.685, "250 K": 0.777, "300 K": 0.843, "400 K": 0.927, "500 K": 0.975, "600 K": 1.0}}, "dielectric_response": {"method": "Perturbation theory in r²SCAN+rVV10 by our DFT code, on a shifted 2×2×2 mesh, with the ions' part from the harmonic modes at Γ. One soft mode can dominate that part in a cell.", "known_error": "These weren't themselves checked against measurements. In 356 oxide cells both constants were a median 2% above those of a method in VASP, whose static constant erred by about 25% against measured oxides. That one was 1.6 to 1.8 times too high for five of nine films with much La or Zr, and only 0.4 to 0.6 of the four highest measured constants, those of Nb₂O₅, SrTa₂O₆, LaLuO₃ and a bismuth borate.", "electronic_dielectric_constant": 3.96, "static_dielectric_constant": 16.0, "mean_born_charges_e": {"Al": 3.02, "Hf": 4.94, "O": -2.37, "Zr": 4.86}}, "run_times": ["r²SCAN+rVV10 relaxation, perturbation theory with a field and Allen–Feldman sums in our DFT code (98 atoms): 624 s on 16 vCPUs (AMD EPYC)."]}